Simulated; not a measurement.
{"formula": "Na3Cd2HfO6", "space_group": "C2/m", "property": "relaxed structure and formation energy", "method": {"name": "r²SCAN", "program": "dft", "known_error": "On oxides and halides in our tests, it missed measured formation enthalpies by 0.07 eV per atom and volumes by 1% on average. Its competing phases and elements may have used any of our builds. Put on one zero, their energies agreed within 0.13 meV per atom in nine of ten, but about one magnetic run in fifty ended in another state."}, "notes": ["A learned potential took the relaxation's first steps, and DFT finished it. No distortion of lower symmetry was looked for, except any that an order of spins or orbitals brings, so the crystal may be unstable against one.", "The values with spin–orbit coupling rest on a further run, with no atom moved and the spins started along c. All the others leave it out.", "The hull is built from a list of measured and predicted phases of these elements, in the same method. Most of those were relaxed by a learned potential and then loosely by DFT, which in a few left the potential's cell as it was.", "In our tests the cohesive energies of 22 transition metals missed by 0.4 eV per atom on average, and a compound carries its elements' errors in proportion.", "The states at the Fermi level are averaged over about 0.1 eV.", "A label such as Na1 counts that element's sites, in the structure's order.", "The formation energy is relative to bcc Na, hcp Cd, hcp Hf and O₂ molecules.", "Our list of phases has no other structure of this formula, so none was compared.", "r²SCAN can give a metal moments that are too large, or that the real one lacks, and can choose the wrong order."], "caution": "Some of these results are doubtful; see the notes after them.", "values": {"formation_energy_eV_per_atom": -1.985, "energy_above_hull_meV_per_atom": 58, "cohesive_energy_eV_per_atom": 4.38, "band_gap_eV": 0.0, "states_at_fermi_level_per_eV_per_atom": 0.3, "unenhanced_sommerfeld_coefficient_mJ_per_K2_per_mol_of_atoms": 0.71, "density_g_per_cm3": 6.2, "volume_Å3_per_atom": 12.69, "magnetic_order": "ferromagnetic", "kind_of_order_is_decided_in_this_method": true, "net_moment_μB_per_formula_unit": 1.0, "formation_energy_with_spin_orbit_eV_per_atom": -1.983, "band_gap_with_spin_orbit_eV": 0.0, "states_at_fermi_level_with_spin_orbit_per_eV_per_atom": 0.3, "dimensions_of_bonding": 3, "is_polar": false, "nearest_neighbours_Å": {"Hf–O": 2.1, "Cd–O": 2.27, "Na–O": 2.36}, "neighbours": {"Na1": "6 O (4 at 2.36 and 2 at 2.62 Å) [NaO₆ octahedron, uneven bonds, angles 78 to 102°]", "Na2": "6 O (2 at 2.38, 2 at 2.43 and 2 at 2.49 Å) [NaO₆ octahedron, angles 77 to 97°]", "Cd": "6 O (4 at 2.27 and 2 at 2.39 Å) [CdO₆ octahedron, angles 79 to 96°]", "Hf": "6 O (4 at 2.10 and 2 at 2.13 Å) [HfO₆ octahedron]", "O1": "1 Hf at 2.13 Å, 2 Cd at 2.27 Å and 3 Na (2 at 2.43 and 1 at 2.62 Å)", "O2": "1 Hf at 2.10 Å, 2 Cd at 2.27 and 2.39 Å and 3 Na (1 at 2.36, 1 at 2.38 and 1 at 2.49 Å)"}, "shortest_distances_of_other_pairs_Å": {"Na–Na": 3.18, "Cd–Hf": 3.23, "Cd–Cd": 3.25, "Na–Cd": 3.31, "Na–Hf": 3.31}, "lowest_mixture_of_other_formulas": [{"formula": "Na2HfO3", "space_group": "C2/c", "share_of_atoms": 0.5, "formation_energy_eV_per_atom": -2.848, "structure_is_by_analogy": true}, {"formula": "CdO", "space_group": "Fm-3m", "share_of_atoms": 0.333, "formation_energy_eV_per_atom": -1.257, "structure_is_from": "the Materials Project"}, {"formula": "Na2O2", "space_group": "P-62m", "share_of_atoms": 0.167, "formation_energy_eV_per_atom": -1.196, "structure_is_from": "the Materials Project"}], "energy_above_that_mixture_meV_per_atom": 58}, "structure": {"cell": {"a": 5.735, "b": 9.702, "c": 5.834, "beta": 110.28}, "sites": [["Na", "2a", 0, 0, 0], ["Na", "4g", 0, 0.3279, 0], ["Cd", "4h", 0, 0.1675, 0.5], ["Hf", "2d", 0, 0.5, 0.5], ["O", "4i", 0.2632, 0, 0.7111], ["O", "8j", 0.2224, 0.3459, 0.7237]], "relaxed_in": "r²SCAN", "before_relaxation": {"source": "a calculated one from the Alexandria database", "space_group": "C2/m", "cell": {"a": 5.759, "b": 9.904, "c": 5.904, "beta": 109.52}, "sites": [["Na", "2a", 0, 0, 0], ["Na", "4g", 0, 0.3278, 0], ["Cd", "4h", 0, 0.1668, 0.5], ["Hf", "2d", 0, 0.5, 0.5], ["O", "4i", 0.2695, 0, 0.7148], ["O", "8j", 0.2236, 0.3483, 0.7206]]}}, "notes_on_the_results": {"notes": ["Through its 6 O, each Na shares edges with 6 Na, 4 Cd and 2 Hf, and corners with 4 Cd and 2 Hf. Through its 6 O, Cd shares edges with 6 Na, 3 Cd and 3 Hf, and corners with 6 Na. Through its 6 O, Hf shares edges with 6 Na and 6 Cd, and corners with 6 Na.", "Its Fermi level lies about 0.2 eV below a gap of about 2.8 eV, with 1 hole between them for every 12 atoms. The crystal's carriers and moments are those of holes in its anions' p bands. A functional without exact exchange spreads such holes too far, and so can a hybrid on the same symmetric structure. A real crystal would probably trap them, on single anions or in bonds between two, and not be a magnetic metal."]}, "run_times": {"relaxation_and_ground_state": ["The learned potential PET-MAD, first guess at the structure, which DFT may not use (12 atoms): 9 s on 4 vCPUs (AMD EPYC).", "r²SCAN single point, 2 runs (12 atoms): 18 s (63 k-points, spin-polarised) and 21 s (192 k-points, light settings) on 4 vCPUs (Intel Xeon).", "r²SCAN single point, 9 runs: from 9 s (12 atoms, 192 k-points, spin-polarised, light settings) to 30 s (12 atoms, 576 k-points, spin-polarised) on 16 vCPUs (Intel Xeon), summing to 2.5 min.", "r²SCAN relaxation, 2 runs (12 atoms): 15 s (576 k-points, 5 steps) and 36 s (256 k-points, spin-polarised, 9 steps) on 16 vCPUs (Intel Xeon).", "r²SCAN single point with band energies, 2 runs (12 atoms, 576 k-points, spin-polarised): 23 s (bands at 15 k-points) and 72 s (bands at 454 k-points) on 16 vCPUs (Intel Xeon).", "r²SCAN single point with density of states (12 atoms, 5×5×5 k-mesh, 10×10×10 k-mesh for the density of states, spin-polarised): 15 s on 16 vCPUs (Intel Xeon).", "r²SCAN+SOC single point with density of states (12 atoms, 5×5×5 k-mesh, 10×10×10 k-mesh for the density of states): 87 s on 16 vCPUs (Intel Xeon).", "Together these used 1.8 vCPU-hours."]}}